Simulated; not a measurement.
{"formula": "Rb2PbSnBi2", "space_group": "P3m1", "property": "refractive index and optical absorption", "method": {"name": "r²SCAN+rVV10 by independent particles, moved to HSE06's gap, without excitons, local fields, phonons or spin–orbit coupling", "program": "dft", "known_error": "In our test on PbTe, whose gap spin–orbit coupling nearly closes, this method falsely made it a solar cell of 28% efficiency."}, "notes": ["Coordinates of k are in the reciprocal axes of the conventional cell.", "The remaining notes are on the crystal's structure and ground state.", "Without spin–orbit coupling, the gap in r²SCAN+rVV10 of a compound of Pb, Bi or Po can be far wider than the real one, as it is in PbTe and Bi₂Te₃.", "With spin–orbit coupling a gap in r²SCAN+rVV10 is usually too narrow, so it needn't be nearer the real one than the gap without."], "caution": "Some of these results are doubtful; see the notes after them.", "values": {"refractive_index_at_long_wavelengths": 3.93, "electronic_permittivity": 15.4, "refractive_index_at_589_nm": 3.83, "refractive_index_at_589_nm_by_polarisation": {"across c": 4.21, "along c": 2.98}, "birefringence_at_long_wavelengths": 0.623, "birefringence_at_589_nm": 1.228, "abbe_number": null, "onset_of_direct_absorption_at_1_per_μm_eV": 0.37, "onset_above_band_gap_eV": 0.11, "onset_of_direct_absorption_at_10_per_μm_eV": 1.23, "direct_absorption_at_589_nm_per_μm": 35, "efficiency_of_an_ideal_solar_cell_0.5_μm_thick_by_direct_absorption_percent": 3.4}, "structure": {"cell": {"a": 4.592, "c": 13.386}, "sites": [["Rb", "1a", 0, 0, 0], ["Rb", "1b", "1/3", "2/3", 0.4993], ["Pb", "1c", "2/3", "1/3", 0.6976], ["Sn", "1c", "2/3", "1/3", 0.2012], ["Bi", "1a", 0, 0, 0.3085], ["Bi", "1b", "1/3", "2/3", 0.81]], "relaxed_in": "r²SCAN+rVV10", "starting_structure": "a calculated one from the Open Quantum Materials Database"}, "ground_state": {"method": "r²SCAN+rVV10", "program": "dft", "energy_above_hull_meV_per_atom": 16, "magnetic_order": "none"}, "notes_on_the_results": {"notes": ["Spin–orbit coupling takes much of HSE06's gap, so this spectrum, which lacks it, may be far from the real one.", "Every transition is moved up by 0.05 eV, which makes the least direct gap 0.37 eV, as in HSE06. The band gap in HSE06 is 0.26 eV, and without phonons nothing is absorbed between the two.", "The transition across r²SCAN+rVV10's least direct gap, at a point near k = (0.06, 0, 0), is allowed: its Kane energy 2|p|²/m is 2.00 eV, as a mean over polarisations (1.8 across c and 2.3 along c).", "Up to 7 eV, the mean ε₂, smoothed by 0.1 eV, has peaks of 4.2 at 0.5 eV, 16 at 3.1 eV and 2.3 at 6.6 eV.", "Light of 589 nm lies above the direct gap, so the index there is the real part of a complex one, which we haven't tested and which can change fast with the wavelength. The mean index doesn't rise from 656 nm to 486, where it is 3.77 and 3.46, so it has no Abbe number.", "Sunlight (AM1.5G) offers 69.0 mA/cm² above the band gap of 0.26 eV, of which a film 500 nm thick on a mirror, with no reflection at its front, absorbs 66.4 by direct transitions. With only the radiative loss of a perfect absorber with that gap, a film's efficiency would be 3.4%.", "Spin–orbit coupling, which is left out, leaves little or no band gap, and may move the onsets too. A solar cell's efficiency could be far from this one.", "The onsets share the error of HSE06's gap. In our tests on 27 semiconductors to which it gave under 1 eV, HSE06 missed the measured gap by 0.2 eV on average."]}, "run_times": {"this_property": ["HSE06 single point with band energies, 4 runs (6 atoms, 72 k-points): from 19 s (bands at 8 k-points) to 69 s (bands at 15 k-points) on 16 vCPUs, summing to 2.3 min.", "r²SCAN+rVV10 single point with independent-particle optics (6 atoms, 144 k-points, 80 bands, k·p interpolation between the k-points): 34 s on 4 vCPUs (Intel Xeon).", "r²SCAN+rVV10 single point with independent-particle optics (6 atoms, 144 k-points, 1 k-point for the optics, 10 empty bands): 31 s on 4 vCPUs (Intel Xeon).", "Together these used 41 vCPU-minutes."]}}